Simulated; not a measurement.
{"series": "A molecule breaks one of a surface atom's bonds (the etchant: HF; the surface: amorphous SiO₂ with 4.1 OH per nm²; the site: 2; the bond: to *O (a back bond); the atom's end groups: F₂; the atom's bonds to the solid: 2)", "what_changes": "the proton's relay", "about": "These values are gathered from the members' own records, and the series may have further members that aren't given here. A pair of members is compared in the methods that have both. The methods disagree on it if two put it in opposite orders, each by more than any stated margin, and it's otherwise too close to tell if one is within that margin. Signs are counted likewise. A percentage is null where the mean size is within the margin. Agreement between methods doesn't show that they're right.", "quantities": [{"quantity": "the barrier from the lowest earlier minimum on the surface to the saddle, in eV"}, {"quantity": "the largest rise on the whole way from the reactants to the products, any desorption included, in eV"}, {"quantity": "the saddle's energy from the gas, in eV", "methods_and_checks": ["Plane-wave PAW DFT on slabs in the DFT code, with no zero-point terms. A learned potential proposed the structures, r²SCAN+rVV10 converged them, and any other method is a single point on those. Where 17 saddles from the same search were set against experiments, mostly for small molecules on silicon and metals, r²SCAN+rVV10's energy from the gas was off by 0.38 eV on average (70% of their mean size), and too low in 16. Against seven measured activation energies of eliminations from silanes, halodisilanes and germanes in the gas, r²SCAN+rVV10 with zero-point terms was off by 0.18 eV on average (8%), and missed our mark on the changes between like reactions (0.28 eV off, or about 100% of their mean size). On those molecules ωB97M-V (7%) and CCSD(T) (5%) met our marks. The highest step of one atom's removal didn't predict the measured activation energies of eight whole etches of Si and SiO₂, and missed our mark. Three of those, all by halogens or their atoms, had a stage for which no path to a stable product was found, and the other five were off by 0.8 eV on average (about 80%). RPBE has no dispersion term, so can put a state that dispersion binds, as it does a large adsorbed molecule, far too high. The methods' agreement is therefore also counted without it. A value “on a cluster” is a hybrid's on the slab, corrected to the named method on a cluster that is cut from it, and so isn't independent of that hybrid's."], "agreement": {"margin": 0.03, "all methods but CCSD(T) on a cluster and RPBE": {"on_each_pair's_order": {"agree": 6, "disagree": 0}}, "all methods": {"on_each_pair's_order": {"agree": 6, "disagree": 0}}, "HSE06-D3(BJ) against r²SCAN+rVV10": {"on_each_pair's_order": {"agree": 6, "disagree": 0}, "mean_difference": 0.192, "mean_absolute_difference_as_percent_of_the_mean_size": 23.3}, "rev-vdW-DF2 against r²SCAN+rVV10": {"on_each_pair's_order": {"agree": 6, "disagree": 0}, "mean_difference": 0.08, "mean_absolute_difference_as_percent_of_the_mean_size": 15.1}, "ωB97M-V against r²SCAN+rVV10": {"on_each_pair's_order": {"agree": 6, "disagree": 0}, "mean_difference": 0.215, "mean_absolute_difference_as_percent_of_the_mean_size": 26.0}, "CCSD(T) on a cluster against r²SCAN+rVV10": {"on_each_pair's_order": {"agree": 6, "disagree": 0}, "mean_difference": 0.335, "mean_absolute_difference_as_percent_of_the_mean_size": 40.5}, "RPBE against r²SCAN+rVV10": {"on_each_pair's_order": {"agree": 6, "disagree": 0}, "mean_difference": 0.65, "mean_absolute_difference_as_percent_of_the_mean_size": 78.5}}}, {"quantity": "the adsorption energy, in eV"}, {"quantity": "the reaction energy, in eV", "methods_and_checks": ["Plane-wave PAW DFT on slabs in the DFT code, with no zero-point terms. A learned potential proposed the structures, r²SCAN+rVV10 converged them, and any other method is a single point on those. Where 17 saddles from the same search were set against experiments, mostly for small molecules on silicon and metals, r²SCAN+rVV10's energy from the gas was off by 0.38 eV on average (70% of their mean size), and too low in 16. Against seven measured activation energies of eliminations from silanes, halodisilanes and germanes in the gas, r²SCAN+rVV10 with zero-point terms was off by 0.18 eV on average (8%), and missed our mark on the changes between like reactions (0.28 eV off, or about 100% of their mean size). On those molecules ωB97M-V (7%) and CCSD(T) (5%) met our marks. The highest step of one atom's removal didn't predict the measured activation energies of eight whole etches of Si and SiO₂, and missed our mark. Three of those, all by halogens or their atoms, had a stage for which no path to a stable product was found, and the other five were off by 0.8 eV on average (about 80%). RPBE has no dispersion term, so can put a state that dispersion binds, as it does a large adsorbed molecule, far too high. The methods' agreement is therefore also counted without it. A value “on a cluster” is a hybrid's on the slab, corrected to the named method on a cluster that is cut from it, and so isn't independent of that hybrid's. A relay comes back unchanged, so it can't change this energy. Any differences here only show which forms of the surface and the product each case's search found."], "agreement": {"margin": 0.03, "all methods but CCSD(T) on a cluster and RPBE": {"on_each_pair's_order": {"agree": 0, "disagree": 0, "too_close_to_tell": 10}}, "all methods": {"on_each_pair's_order": {"agree": 0, "disagree": 0, "too_close_to_tell": 10}}, "HSE06-D3(BJ) against r²SCAN+rVV10": {"on_each_pair's_order": {"agree": 0, "disagree": 0, "too_close_to_tell": 10}, "mean_difference": 0.048, "mean_absolute_difference_as_percent_of_the_mean_size": 9.1}, "rev-vdW-DF2 against r²SCAN+rVV10": {"on_each_pair's_order": {"agree": 0, "disagree": 0, "too_close_to_tell": 10}, "mean_difference": 0.0, "mean_absolute_difference_as_percent_of_the_mean_size": 0.0}, "ωB97M-V against r²SCAN+rVV10": {"on_each_pair's_order": {"agree": 0, "disagree": 0, "too_close_to_tell": 10}, "mean_difference": 0.048, "mean_absolute_difference_as_percent_of_the_mean_size": 9.1}, "CCSD(T) on a cluster against r²SCAN+rVV10": {"on_each_pair's_order": {"agree": 0, "disagree": 0, "too_close_to_tell": 10}, "mean_difference": 0.08, "mean_absolute_difference_as_percent_of_the_mean_size": 15.1}, "RPBE against r²SCAN+rVV10": {"on_each_pair's_order": {"agree": 0, "disagree": 0, "too_close_to_tell": 10}, "mean_difference": -0.046, "mean_absolute_difference_as_percent_of_the_mean_size": 8.7}}}]}